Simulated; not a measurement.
{"formula": "Ga2VO4", "space_group": "Imma", "property": "surface energy and work function", "of": {"face": "(1 0 1)", "terminations": ["V, with Ga at 0.64 Å beneath it as cut", "Ga, with 4 O at 0.62 Å beneath it as cut"]}, "method": {"name": "r²SCAN on a slab", "program": "dft", "known_error": "In our r²SCAN tests on four faces of Fe and Ni, work functions were 0.25 to 1.0 eV too low, and Fe's mean surface energy matched measurement; other magnets' are untested."}, "notes": ["The slab was started in the crystal's magnetic order, and no other was tried at the face.", "The surface stress is rough: in our test on one face of a metal, it went from 0.8 to 1.9 N/m with the mesh and the thickness.", "The moments are sizes, for each element's outermost atoms, however deep those lie. Each is within a sphere whose radius is about 0.4 of its atom's shortest bond, so a change in that bond at the face changes the value by that alone.", "The cut breaks 9.8 V–O (2.09 to 2.10 Å) and 6.5 Ga–O (1.90 Å) bonds per nm², for the two new faces together.", "The slab's two sides differ, so its energy and stress are their means, and any pair of numbers is in the order of the terminations.", "The slab's atoms weren't shaken in DFT, so any distortion that orders the orbitals at the face may have been missed. In our tests with a U on six faces whose ions have a choice of orbitals, shaking lowered two surface energies, by 12 and 23%.", "The slab is bare and stoichiometric. A learned potential (PET-OMat) chose its cut and starting positions, from which r²SCAN relaxed it, with its middle held. A reconstruction may have been missed, and no other thickness was tried.", "The remaining notes are on the crystal's structure and ground state.", "Without a U, r²SCAN can turn an insulating oxide or halide with moments into a metal.", "r²SCAN can give a metal moments that are too large, or that the real one lacks, and can choose the wrong order."], "caution": "Some of these results are doubtful; see the notes after them.", "structure": {"cell": {"a": 5.734, "b": 6.034, "c": 8.425}, "sites": [["Ga", "4a", 0, 0, 0], ["Ga", "4e", 0, 0.25, 0.6347], ["V", "4c", 0.25, 0.25, 0.25], ["O", "8h", 0, -0.0012, 0.2341], ["O", "8i", 0.2356, 0.25, 1.0005]], "relaxed_in": "r²SCAN", "starting_structure": "a calculated one from the Alexandria database", "slab": {"atoms": 84, "thickness_A": 14.2, "surface_cell": {"a": 6.03, "b": 10.19, "gamma": 90.0}}}, "values": {"mean_surface_energy_J_per_m2": 1.2, "work_function_eV": [3.51, 3.8], "mean_tensile_surface_stress_averaged_over_directions_N_per_m": 1.2, "outer_atoms_move_out_from_slab_middle_A": [{"V": -0.1}, {"Ga": -0.51}], "moment_within_spheres_of_topmost_atoms_μB": [{"V": 2.04}, {"V": 1.48}], "their_moment_within_spheres_in_the_crystal_μB": [{"V": 2.08}, {"V": 2.08}]}, "ground_state": {"method": "r²SCAN", "program": "dft", "energy_above_hull_meV_per_atom": 73, "magnetic_order": "antiferromagnetic"}, "notes_on_the_results": {"notes": ["In r²SCAN+U (U = 1 eV on V) the crystal is a metal. Here it's relaxed and cut without the U, which our slabs keep only for closed shells, or for magnets with a clear gap. The slab's d or f electrons may still have settled in other orbitals than the crystal's, which isn't checked directly.", "Another cut of this face gives 1.21 J/m²."]}, "run_times": {"this_property": ["The learned potential PET-OMat, first guess at the structure, which DFT may not use (28 atoms): 8 s on 4 vCPUs (Intel Xeon).", "The learned potential PET-OMat, screening and relaxations of candidate slabs, 4 runs: from 99 s (at most 96 atoms, 1 face) to 3.9 min (at most 155 atoms, 5 faces) on 16 vCPUs (AMD EPYC), summing to 10 min.", "r²SCAN relaxation in a fixed cell, 6 runs (spin-polarised, cell with vacuum): from 89 s (56 atoms, 42 k-points, 5 steps) to 9.7 min (84 atoms, 24 k-points, 7 steps) on 16 vCPUs (AMD EPYC), summing to 33 min.", "r²SCAN single point, 9 runs (spin-polarised): from 46 s (28 atoms, 720 k-points) to 8.7 min (84 atoms, 54 k-points, cell with vacuum) on 16 vCPUs (AMD EPYC), summing to 43 min.", "Together these used 23 vCPU-hours.", "These runs were for 6 cuts of its faces together."]}}